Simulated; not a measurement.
{"formula": "CsPbCrCl6", "space_group": "P312", "property": "effective masses", "method": {"name": "r²SCAN+U+rVV10 without spin–orbit coupling or phonons, as the bare bands' conductivity masses, averaged over each edge's carriers at 300 K", "program": "The DFT code and BoltzTraP2 26.3.1"}, "notes": ["A carrier's mass is the harmonic mean over directions.", "The distance to the next band is the least at one k-point, among the states within 0.1 eV of the edge.", "The masses are averaged over magnetic domains.", "Spin–orbit coupling on its heavy atoms can change the masses markedly.", "The moments are held in their order, which a real crystal may have lost at 300 K. Another order, even of nearly the same energy, can halve or double a heavy mass.", "Values are capped at 50 mₑ. A heavier mass is only rough, and the interpolation's noise can make it far too light.", "These masses can depend strongly on the U, and with the same U two codes differed by a quarter in one of our tests. Real carriers in such a crystal may hop as small polarons, which are left out.", "The remaining notes are on the crystal's structure and ground state.", "In our tests on five chlorides and bromides, the gap in r²SCAN with a U was up to 1.5 eV too narrow.", "r²SCAN+U+rVV10 can choose the wrong magnetic order, or give one to a crystal that really has none."], "caution": "Some of these results are doubtful; see the notes after them.", "values": {"electron_mass_mₑ": 21, "electron_masses_by_direction_mₑ": {"in the ab plane": 22, "along c": 20}, "electron_density_of_states_mass_mₑ": 10, "effective_density_of_conduction_states_at_300_K_per_cm3": 8.5e+20, "distance_to_the_next_conduction_band_of_its_spin_eV": 0.0, "hole_mass_mₑ": "over 50", "hole_masses_by_direction_mₑ": {"in the ab plane": 46, "along c": "over 50"}, "hole_density_of_states_mass_mₑ": 20, "effective_density_of_valence_states_at_300_K_per_cm3": 2.2e+21, "distance_to_the_next_valence_band_of_its_spin_eV": 0.06}, "structure": {"cell": {"a": 6.936, "c": 7.329}, "sites": [["Cs", "1a", 0, 0, 0], ["Pb", "1d", "1/3", "2/3", 0.5], ["Cr", "1f", "2/3", "1/3", 0.5], ["Cl", "6l", 0.3938, 0.0552, 0.6909]], "relaxed_in": "r²SCAN+U+rVV10 (U = 1 eV on Cr)", "starting_structure": "a calculated one from the Alexandria database"}, "ground_state": {"method": "r²SCAN+U+rVV10", "program": "dft", "energy_above_hull_meV_per_atom": 86, "magnetic_order": "antiferromagnetic"}, "notes_on_the_results": {"notes": ["Holes: 46.4 mₑ in the ab plane and 280 along c, with a harmonic mean of 64. Their density-of-states mass, with all bands and valleys, is 19.7 mₑ. At the edge's own wavevector, the next band of its spin lies 0.10 eV lower. Among the states within 0.1 eV of the edge, that vertical distance falls to about 0.06 eV.", "The magnetic cell is twice as large as the crystal's primitive cell. That folds the bands, so the next band can be the same one, brought from another wavevector."], "on_the_method": {"known_error": "We have no test on magnets or on bands as narrow as its electrons' and holes', whose masses depend strongly on the functional and the U, and whose real carriers often hop as small polarons."}}, "run_times": {"this_property": ["r²SCAN+U+rVV10 single point with band energies, 5 runs (18 atoms, 96 k-points, spin-polarised): from 48 s (bands at 33 k-points) to 5.1 min (bands at 320 k-points) on 16 vCPUs (Intel Xeon), summing to 13 min.", "BoltzTraP2, band interpolation and Boltzmann transport (18 atoms, 8 bands, 122 irreducible k-points): 2 s on 4 vCPUs (AMD EPYC).", "Together these used 3.6 vCPU-hours."]}}